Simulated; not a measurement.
{"formula": "ZnMnSi2O6", "space_group": "C2/c", "property": "phonon spectrum", "method": {"name": "harmonic phonons by finite displacements in r²SCAN+U", "program": "The DFT code for the forces and phonopy 4.13 for the interpolation, with our own scripts for the force constants and sums", "known_error": "In our tests of r²SCAN on magnetic insulators, mostly with a U, the highest optical frequency at Γ, without any longitudinal shift, was typically 1% from the measured one and at worst 35% (17 crystals), and the entropy, which lacks the spins' part, up to 22% too low (4)."}, "notes": ["The force constants are from frozen waves at 6 distinct wavevectors, on a superlattice that is at least 10 Å across.", "The LO–TO splitting is from Born charges and ε∞ found by perturbation theory with PBEsol+U, on the crystal as relaxed in PBEsol+U, with a U of 3.9 eV on Mn, so the longitudinal modes and the highest frequency are less sure than the rest.", "The optical frequencies at Γ are without the shift of the longitudinal modes.", "The sums over the modes are given whether or not the crystal survives to each temperature, and leave out anharmonicity, thermal expansion and the spins' part.", "An instability between the calculated wavevectors could be missed, as could a weak one to a uniform strain.", "The Debye temperature is that of a Debye spectrum with the same mean frequency, and can lie far from the usual one, which rests on the sound waves.", "The dispersion's lines are in the reciprocal axes of the conventional cell, and run from Γ up to the wave that doubles the primitive cell. A point with * is interpolated, which is least sure for the lowest branches, and can make a real mode imaginary. At ζ = 0 the longitudinal modes have their shift for that direction.", "Wavevectors q are in the reciprocal axes of the conventional cell.", "The remaining notes are on the crystal's structure and ground state.", "In our tests on oxides of divalent Mn or Ni, the gap in r²SCAN with a U was mostly too narrow, by up to 1.8 eV.", "r²SCAN+U can choose the wrong magnetic order, or give one to a crystal that really has none."], "values": {"has_imaginary_modes": false, "highest_frequency_cm-1": 1110, "optical_frequencies_at_gamma_cm-1": [103, 105, 118, 122, 127, 130, 131, 153, 155, 156, 168, 206, 222, 231, 234, 234, 249, 249, 273, 285, 294, 296, 305, 343, 344, 351, 355, 387, 408, 417, 429, 449, 473, 479, 484, 513, 520, 526, 530, 551, 556, 615, 650, 767, 771, 846, 852, 895, 937, 964, 975, 981, 997, 1000, 1001, 1048, 1053], "highest_longitudinal_frequency_at_gamma_cm-1": 1110, "frequencies_at_zone_boundary_cm-1": {"q = (1, 0, 0)": [55, 94, 95, 108, 111, 118, 125, 139, 139, 140, 151, 151, 170, 172, 186, 204, 215, 228, 256, 262, 270, 270, 279, 289, 293, 317, 351, 351, 353, 354, 409, 416, 421, 424, 449, 453, 478, 495, 497, 511, 526, 548, 551, 552, 628, 650, 762, 777, 870, 883, 899, 942, 952, 966, 968, 997, 1001, 1047, 1077, 1081], "q = (1/2, 1/2, 0)": [66, 81, 84, 88, 99, 117, 122, 127, 142, 147, 148, 163, 170, 173, 191, 207, 215, 231, 249, 254, 262, 272, 287, 296, 297, 309, 330, 352, 361, 363, 392, 406, 419, 438, 462, 463, 476, 487, 512, 514, 525, 534, 555, 559, 625, 650, 767, 772, 859, 863, 920, 949, 956, 967, 989, 997, 1002, 1025, 1055, 1099], "q = (1/2, 1/2, 1/2)": [76, 94, 101, 105, 125, 126, 135, 138, 149, 161, 165, 186, 190, 196, 204, 219, 223, 226, 239, 258, 267, 274, 295, 299, 302, 305, 315, 323, 367, 382, 386, 398, 415, 432, 436, 448, 478, 503, 508, 534, 536, 541, 553, 566, 673, 676, 693, 697, 874, 880, 901, 912, 952, 956, 986, 1001, 1053, 1056, 1076, 1076], "q = (0, 0, 1/2)": [88, 88, 96, 96, 108, 108, 130, 130, 174, 174, 180, 180, 194, 194, 201, 201, 229, 229, 255, 255, 266, 266, 290, 290, 312, 312, 313, 313, 372, 372, 393, 393, 423, 423, 434, 434, 496, 496, 534, 534, 535, 535, 564, 564, 672, 672, 695, 695, 882, 882, 898, 898, 961, 961, 986, 986, 1051, 1051, 1086, 1086], "q = (1, 0, 1/2)": [98, 98, 117, 117, 118, 118, 128, 128, 159, 159, 171, 171, 198, 198, 204, 204, 233, 233, 253, 253, 281, 281, 287, 287, 304, 304, 314, 314, 372, 372, 390, 390, 424, 424, 457, 457, 481, 481, 508, 508, 540, 540, 564, 564, 670, 670, 699, 699, 876, 876, 903, 903, 968, 968, 990, 990, 1056, 1056, 1070, 1070]}, "dispersion_cm-1": {"(ζ, 0, 0)": {"ζ = 0": [0, 0, 0, 103, 105, 118, 122, 127, 130, 131, 153, 155, 156, 169, 221, 222, 234, 234, 249, 249, 249, 275, 294, 296, 305, 312, 344, 351, 351, 355, 387, 408, 417, 429, 449, 473, 480, 484, 513, 520, 526, 530, 551, 556, 632, 650, 767, 771, 846, 852, 937, 952, 964, 981, 997, 1000, 1001, 1048, 1053, 1054], "ζ = 1/2*": [60, 65, 89, 102, 103, 107, 117, 129, 136, 144, 146, 154, 162, 180, 203, 216, 222, 228, 233, 248, 267, 276, 282, 295, 312, 319, 328, 344, 356, 368, 397, 413, 415, 433, 452, 468, 479, 480, 510, 518, 520, 534, 550, 561, 632, 649, 764, 774, 857, 865, 918, 952, 963, 969, 980, 997, 1001, 1046, 1068, 1070], "ζ = 1": [55, 94, 95, 108, 111, 118, 125, 139, 139, 140, 151, 151, 170, 172, 186, 204, 215, 228, 256, 262, 270, 270, 279, 289, 293, 317, 351, 351, 353, 354, 409, 416, 421, 424, 449, 453, 478, 495, 497, 511, 526, 548, 551, 552, 628, 650, 762, 777, 870, 883, 899, 942, 952, 966, 968, 997, 1001, 1047, 1077, 1081]}, "(0, ζ, 0)": {"ζ = 0": [0, 0, 0, 103, 105, 118, 122, 127, 130, 131, 153, 156, 168, 173, 206, 222, 231, 234, 249, 249, 273, 273, 285, 294, 296, 307, 343, 344, 355, 360, 387, 408, 421, 429, 449, 479, 483, 496, 513, 520, 530, 544, 551, 556, 615, 650, 769, 771, 852, 876, 895, 937, 964, 975, 981, 997, 1001, 1015, 1053, 1110], "ζ = 1/2*": [57, 71, 91, 97, 111, 118, 120, 126, 130, 142, 143, 158, 162, 182, 183, 216, 227, 230, 254, 256, 271, 277, 285, 285, 299, 302, 348, 349, 354, 361, 396, 405, 422, 427, 450, 470, 485, 489, 507, 516, 537, 537, 550, 554, 622, 651, 767, 773, 861, 880, 897, 943, 955, 972, 975, 997, 1001, 1037, 1051, 1104], "ζ = 1": [55, 94, 95, 108, 111, 118, 125, 139, 139, 140, 151, 151, 170, 172, 186, 204, 215, 228, 256, 262, 270, 270, 279, 289, 293, 317, 351, 351, 353, 354, 409, 416, 421, 424, 449, 453, 478, 495, 497, 511, 526, 548, 551, 552, 628, 650, 762, 777, 870, 883, 899, 942, 952, 966, 968, 997, 1001, 1047, 1077, 1081]}, "(0, 0, ζ)": {"ζ = 0": [0, 0, 0, 105, 105, 118, 122, 127, 130, 131, 153, 155, 156, 169, 207, 222, 231, 234, 234, 249, 249, 276, 288, 294, 296, 305, 344, 344, 351, 355, 387, 417, 417, 429, 449, 473, 484, 513, 520, 526, 526, 530, 551, 591, 620, 650, 767, 771, 846, 852, 903, 937, 964, 976, 981, 1000, 1001, 1048, 1053, 1101], "ζ = 1/4*": [59, 60, 92, 104, 114, 124, 124, 134, 151, 159, 169, 172, 179, 186, 205, 207, 215, 221, 223, 249, 262, 266, 277, 285, 312, 317, 332, 334, 347, 379, 396, 406, 418, 421, 448, 466, 499, 500, 511, 524, 526, 547, 547, 585, 630, 658, 728, 748, 866, 866, 896, 929, 957, 965, 986, 993, 1026, 1055, 1061, 1099], "ζ = 1/2": [88, 88, 96, 96, 108, 108, 130, 130, 174, 174, 180, 180, 194, 194, 201, 201, 229, 229, 255, 255, 266, 266, 290, 290, 312, 312, 313, 313, 372, 372, 393, 393, 423, 423, 434, 434, 496, 496, 534, 534, 535, 535, 564, 564, 672, 672, 695, 695, 882, 882, 898, 898, 961, 961, 986, 986, 1051, 1051, 1086, 1086]}}, "density_of_states": {"bin_width_cm-1": 100, "percent_of_modes": [5, 19, 17, 11, 11, 11, 4, 3, 4, 8, 8, 0]}, "mean_frequency_cm-1": 459, "mean_frequency_by_element_cm-1": {"Zn": 189, "Mn": 191, "Si": 588, "O": 506}, "debye_temperature_of_the_mean_frequency_K": 881, "widest_gap_cm-1": 69, "branch_groups": [{"branches": 44, "range_cm-1": [0, 602], "kinetic_energy_percent": {"O": 59, "Si": 14, "Mn": 14, "Zn": 14}}, {"branches": 4, "range_cm-1": [615, 777], "kinetic_energy_percent": {"Si": 54, "O": 45}}, {"branches": 12, "range_cm-1": [846, 1110], "kinetic_energy_percent": {"O": 70, "Si": 30}}], "zero_point_energy_meV_per_atom": 85.4, "vibrational_free_energy_meV_per_atom": {"50 K": 85, "100 K": 84, "200 K": 76, "298 K": 62, "600 K": -13, "1000 K": -165}, "vibrational_entropy_J_per_K_mol_atoms": {"50 K": 1.0, "100 K": 4.0, "200 K": 10.8, "298 K": 16.7, "600 K": 30.5, "1000 K": 42.2}, "isochoric_heat_capacity_J_per_K_mol_atoms": {"50 K": 2.4, "100 K": 6.7, "200 K": 13.0, "298 K": 16.8, "600 K": 21.9, "1000 K": 23.7}, "isochoric_specific_heat_at_298_K_J_per_g_K": 0.618, "mean_on_site_force_constant_N_per_m": {"Zn": 199, "Mn": 148, "Si": 726, "O": 325}, "rms_displacement_along_one_axis_at_298_K_Å": {"Zn": 0.086, "Mn": 0.084, "Si": 0.067, "O": 0.088}, "rms_displacement_along_one_axis_at_0_K_Å": {"Zn": 0.043, "Mn": 0.044, "Si": 0.041, "O": 0.057}, "rms_displacement_by_axis_at_298_K_Å": {"Zn": {"a": 0.093, "b": 0.09, "c": 0.077}, "Mn": {"a": 0.094, "b": 0.088, "c": 0.071}, "Si": {"a": 0.067, "b": 0.073, "c": 0.063}, "O": {"a": 0.086, "b": 0.097, "c": 0.082}}}, "structure": {"cell": {"a": 9.823, "b": 9.398, "c": 5.355, "beta": 110.96}, "sites": [["Zn", "4e", 0, 0.236, 0.25], ["Mn", "4e", 0, 0.8941, 0.25], ["Si", "8f", 0.1958, 0.4172, 0.7186], ["O", "8f", 0.1177, 0.266, 0.6167], ["O", "8f", 0.1265, 0.0867, 0.1627], ["O", "8f", 0.1451, 0.4756, 0.9599]], "relaxed_in": "r²SCAN+U (U = 1.7 eV on Mn)", "starting_structure": "a calculated one from the Materials Project"}, "ground_state": {"method": "r²SCAN+U", "program": "dft", "energy_above_hull_meV_per_atom": 11, "magnetic_order": "antiferromagnetic"}, "notes_on_the_results": {"notes": ["The zone's boundary is listed only where a wave doubles the cell. The softest mode there has 62% of its kinetic energy on O, 15% on Zn and 15% on Si. O moves furthest.", "The forces are those of its calculated antiferromagnetic order at 0 K."]}, "run_times": {"this_property": ["r²SCAN+U single point, 139 runs (spin-polarised): from 21 s (40 atoms, 48 k-points) to 68 s (80 atoms, 24 k-points) on 16 vCPUs, summing to 98 min.", "PBEsol+U single point, 2 runs (40 atoms, spin-polarised): 21 s (20 k-points) and 68 s (84 k-points) on 4 vCPUs (Intel Xeon).", "PBEsol+U relaxation (40 atoms, 20 k-points, spin-polarised, 6 steps): 1.8 min on 4 vCPUs (AMD EPYC 7R43).", "PBEsol+U single point with band energies, 2 runs (40 atoms, 84 k-points, spin-polarised): 25 s (bands at 11 k-points) and 30 s (bands at 66 k-points) on 16 vCPUs.", "PBEsol+U DFPT permittivity and Born charges with their ground state (40 atoms, 45 k-points, further k-points of its own for the field's response, spin-polarised): 2.3 min on 16 vCPUs (AMD EPYC).", "phonopy, phonon spectrum and thermal properties from given force constants (20 atoms): 6 s on 4 vCPUs (AMD EPYC).", "phonopy, phonon density of states from given force constants (20 atoms): 3 s on 4 vCPUs (AMD EPYC).", "phonopy, phonon dispersion from given force constants (20 atoms): 2 s on 4 vCPUs (AMD EPYC).", "Together these used 27 vCPU-hours."]}}